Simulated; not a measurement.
{"formula": "LaTiO3", "space_group": "Pm-3m", "property": "core-level binding energy in X-ray photoemission", "of": {"line": "Ti 2p3/2"}, "method": {"name": "r²SCAN+U (U = 1.4 eV on Ti) without the valence electrons' spin–orbit coupling, with a core electron lifted to the Fermi level on one atom in a supercell of 40 atoms, and the valence electrons relaxed (ΔSCF)", "program": "dft", "known_error": "We have set no line with a U against a measurement. Without one, r²SCAN's own energies in crystals with a gap were usually too high, by up to 1.3 eV for a 1s line and 3.8 for others."}, "notes": ["Whether the hole leaves its atom in the same spin state wasn't checked.", "The energies are the calculation's own, with no measured line to set their scale. In the supercell, the DFT code's search for a lower state of the electrons was off. Satellites, vibrations and surfaces are left out.", "The remaining notes are on the crystal's structure and ground state.", "A real form can lie above another if it is made at high pressure or temperature. DFT can also misrank two forms, as r²SCAN puts rutile above anatase, and hcp Co above bcc.", "r²SCAN+U can choose the wrong magnetic order, or give one to a crystal that really has none.", "A U can give moments to a compound with one d electron that really has none, as it does the metal SrVO₃, and VO₂, whose ions really pair."], "caution": "Some of these results are doubtful; see the notes after them.", "structure": {"cell": {"a": 3.946}, "sites": [["La", "1a", 0, 0, 0], ["Ti", "1b", 0.5, 0.5, 0.5], ["O", "3c", 0, 0.5, 0.5]], "relaxed_in": "r²SCAN+U (U = 1.4 eV on Ti)", "starting_structure": "a calculated one from the Materials Project"}, "values": {"binding_energy_from_the_fermi_level_eV": 456.09, "counted_from": "the Fermi level"}, "ground_state": {"method": "r²SCAN+U", "program": "dft", "energy_above_hull_meV_per_atom": 107, "magnetic_order": "ferromagnetic", "kind_of_order_is_decided_in_this_method": false}, "notes_on_the_results": {"notes": ["The spins were started in the crystal's ferromagnetic order. The calculated moment on Ti, if it is real, would split the line into a multiplet. The hole's spin is lined up with it in the cheaper way, and only that one energy is given.", "A magnetic oxide or halide that has no gap here may be a false metal, whose orbitals can rearrange throughout the supercell once the hole lowers the symmetry, and so make the hole too cheap. A cell of 20 atoms gives the same cost within 0.1 eV, which shows no sign of such a rearrangement. It doesn't tell whether the real crystal has a gap.", "The remaining notes are on the crystal's structure and ground state.", "The crystal lies 107 meV per atom above another structure of this formula, a measured one (COD 1532652) in space group Pnma.", "The magnetic order is undecided, since the lowest states are too close to rank with confidence.", "The crystal comes out as a metal with its U, which suits insulators: a U favours moments, and an order of charges or orbitals that would open a gap can be missed."]}, "run_times": {"this_property": ["r²SCAN+U single point, 2 runs (5 atoms, spin-polarised): 10 s (500 k-points) and 17 s (432 k-points) on 4 vCPUs (Intel Xeon).", "r²SCAN+U ΔSCF core-level binding energy from a ground state and a core-hole run, 2 runs (spin-polarised): 14 s (20 atoms, 5×5×5 k-mesh) and 41 s (40 atoms, 54 k-points) on 16 vCPUs (AMD EPYC).", "r²SCAN single point, 2 runs (5 atoms, 432 k-points, spin-polarised): 12 to 17 s each on 4 vCPUs (Intel Xeon).", "r²SCAN ΔSCF core-level binding energy from a ground state and a core-hole run, with its final state rejected (40 atoms, 54 k-points, spin-polarised): 53 s on 16 vCPUs (AMD EPYC).", "Together these used 33 vCPU-minutes."]}}